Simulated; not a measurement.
{"formula": "CrMnGa", "space_group": "I4mm", "property": "band gap", "method": {"name": "HSE06, without phonons or spin–orbit coupling", "program": "dft", "known_error": "In our tests HSE06 closed several narrow gaps, of up to 0.3 eV, and an optical one of 0.75 eV. A zero can also be false where the real crystal has a lower symmetry."}, "notes": ["The remaining notes are on the crystal's structure and ground state.", "r²SCAN puts the magnetic metals Cr, Fe and Co too low in energy beside many of their compounds, so one that has been made can seem unstable, most of all where that element is among its competing phases.", "r²SCAN can give a metal moments that are too large, or that the real one lacks, and can choose the wrong order.", "r²SCAN's large moments on Cr or Mn made several metals' volumes over 5% too large in our tests."], "values": {"band_gap_eV": 0.0}, "structure": {"cell": {"a": 3.14, "c": 8.69}, "sites": [["Cr", "2a", 0, 0, 0], ["Mn", "2a", 0, 0, 0.3407], ["Ga", "2a", 0, 0, 0.6731]], "relaxed_in": "r²SCAN", "starting_structure": "a calculated one from the Alexandria database"}, "ground_state": {"method": "r²SCAN", "program": "dft", "energy_above_hull_meV_per_atom": 45, "band_gap_eV": 0.0, "magnetic_order": "antiferromagnetic"}, "run_times": {"this_property": ["HSE06 single point with band energies (6 atoms, 243 k-points, bands at 9 k-points, spin-polarised): 43 s on 16 vCPUs (AMD EPYC).", "HSE06 single point (6 atoms, 243 k-points, spin-polarised): 18 s on 16 vCPUs (AMD EPYC).", "Together these used 16 vCPU-minutes."]}}